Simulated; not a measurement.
{"formula": "Ba2Si", "space_group": "Pnma", "property": "phonon spectrum", "method": {"name": "harmonic phonons by finite displacements in r²SCAN", "program": "The DFT code for the forces and phonopy 4.13 for the interpolation, with our own scripts for the force constants and sums", "known_error": "In our tests of r²SCAN on insulators without moments, the highest optical frequency at Γ, without any longitudinal shift, was typically 1.3% from the measured one (91 crystals) and the entropy at 298 K 1.2% (62), with nine in ten within about 6 and 4%, but one soft polar mode was 30% too low."}, "notes": ["The force constants are from frozen waves at 8 distinct wavevectors, on a superlattice that is at least 10 Å across. The softest waves were calculated again with more k-points.", "The sums over the modes are given whether or not the crystal survives to each temperature, and leave out anharmonicity and thermal expansion.", "An instability between the calculated wavevectors could be missed, as could a weak one to a uniform strain.", "The Debye temperature is that of a Debye spectrum with the same mean frequency, and can lie far from the usual one, which rests on the sound waves.", "The dispersion's lines are in the reciprocal axes of the conventional cell, and run from Γ up to the wave that doubles the primitive cell. A point with * is interpolated, which is least sure for the lowest branches, and can make a real mode imaginary. Without the LO–TO splitting, its longitudinal modes may be too low at ζ = 0, and any interpolated point is less sure.", "Wavevectors q are in the reciprocal axes of the conventional cell."], "caution": "Some of these results are doubtful; see the notes after them.", "values": {"has_imaginary_modes": false, "highest_frequency_cm-1": 227, "optical_frequencies_at_gamma_cm-1": [37, 44, 45, 47, 49, 55, 56, 57, 66, 69, 70, 70, 73, 73, 81, 84, 85, 90, 92, 95, 95, 147, 155, 157, 159, 162, 162, 163, 183, 189, 189, 214, 215], "frequencies_at_zone_boundary_cm-1": {"q = (0, 0, 1/2)": [23, 23, 28, 28, 42, 42, 56, 56, 57, 57, 60, 60, 63, 63, 72, 72, 81, 81, 82, 82, 87, 87, 96, 96, 152, 152, 156, 156, 162, 162, 181, 181, 199, 199, 222, 222], "q = (1/2, 0, 0)": [29, 29, 34, 34, 38, 38, 50, 50, 54, 54, 60, 60, 64, 64, 66, 66, 72, 72, 83, 83, 83, 83, 100, 100, 155, 155, 159, 159, 160, 160, 182, 182, 204, 204, 217, 217], "q = (1/2, 1/2, 0)": [32, 32, 32, 32, 53, 53, 53, 53, 56, 56, 56, 56, 63, 63, 63, 63, 84, 84, 84, 84, 101, 101, 101, 101, 155, 155, 155, 155, 183, 183, 183, 183, 199, 199, 199, 199], "q = (0, 1/2, 1/2)": [32, 32, 42, 42, 47, 47, 54, 54, 56, 56, 57, 57, 69, 69, 76, 76, 86, 86, 87, 87, 93, 93, 97, 97, 162, 162, 163, 163, 174, 174, 174, 174, 193, 193, 207, 207], "q = (1/2, 0, 1/2)": [33, 33, 33, 33, 39, 39, 48, 48, 55, 55, 61, 61, 68, 68, 73, 73, 75, 75, 81, 81, 81, 81, 91, 91, 155, 155, 158, 158, 160, 160, 178, 178, 205, 205, 220, 220], "q = (1/2, 1/2, 1/2)": [33, 33, 33, 33, 49, 49, 49, 49, 57, 57, 57, 57, 68, 68, 68, 68, 82, 82, 82, 82, 99, 99, 99, 99, 155, 155, 155, 155, 178, 178, 178, 178, 203, 203, 203, 203], "q = (0, 1/2, 0)": [34, 34, 42, 42, 45, 45, 47, 47, 55, 55, 59, 59, 69, 69, 77, 77, 84, 84, 91, 91, 92, 92, 101, 101, 163, 163, 163, 163, 165, 165, 190, 190, 196, 196, 197, 197]}, "dispersion_cm-1": {"(ζ, 0, 0)": {"ζ = 0": [0, 0, 0, 37, 44, 45, 47, 49, 55, 56, 57, 66, 69, 70, 70, 73, 73, 81, 84, 85, 90, 92, 95, 95, 147, 155, 157, 159, 162, 162, 163, 183, 189, 189, 214, 215], "ζ = 1/4*": [16, 20, 29, 38, 38, 41, 46, 49, 54, 56, 58, 60, 68, 68, 69, 70, 77, 79, 79, 84, 85, 86, 97, 99, 150, 157, 157, 158, 161, 162, 178, 182, 189, 197, 215, 219], "ζ = 1/2": [29, 29, 34, 34, 38, 38, 50, 50, 54, 54, 60, 60, 64, 64, 66, 66, 72, 72, 83, 83, 83, 83, 100, 100, 155, 155, 159, 159, 160, 160, 182, 182, 204, 204, 217, 217]}, "(0, ζ, 0)": {"ζ = 0": [0, 0, 0, 37, 44, 45, 47, 49, 55, 56, 57, 66, 69, 70, 70, 73, 73, 81, 84, 85, 90, 92, 95, 95, 147, 155, 157, 159, 162, 162, 163, 183, 189, 189, 214, 215], "ζ = 1/4*": [21, 28, 34, 37, 41, 43, 47, 50, 51, 57, 63, 63, 64, 68, 71, 75, 82, 88, 88, 90, 91, 94, 96, 97, 157, 161, 162, 162, 164, 172, 175, 180, 186, 188, 206, 207], "ζ = 1/2": [34, 34, 42, 42, 45, 45, 47, 47, 55, 55, 59, 59, 69, 69, 77, 77, 84, 84, 91, 91, 92, 92, 101, 101, 163, 163, 163, 163, 165, 165, 190, 190, 196, 196, 197, 197]}, "(0, 0, ζ)": {"ζ = 0": [0, 0, 0, 37, 44, 45, 47, 49, 55, 56, 57, 66, 69, 70, 70, 73, 73, 81, 84, 85, 90, 92, 95, 95, 147, 155, 157, 159, 162, 162, 163, 183, 189, 189, 214, 215], "ζ = 1/4*": [12, 14, 25, 32, 39, 44, 50, 53, 56, 57, 59, 64, 66, 67, 71, 74, 77, 80, 84, 85, 86, 88, 95, 98, 149, 154, 155, 158, 160, 163, 171, 187, 192, 198, 205, 226], "ζ = 1/2": [23, 23, 28, 28, 42, 42, 56, 56, 57, 57, 60, 60, 63, 63, 72, 72, 81, 81, 82, 82, 87, 87, 96, 96, 152, 152, 156, 156, 162, 162, 181, 181, 199, 199, 222, 222]}}, "density_of_states": {"bin_width_cm-1": 20, "percent_of_modes": [1, 10, 20, 17, 18, 1, 0, 8, 11, 8, 6, 1]}, "mean_frequency_cm-1": 102, "mean_frequency_by_element_cm-1": {"Ba": 68, "Si": 170}, "debye_temperature_of_the_mean_frequency_K": 195, "widest_gap_cm-1": 45, "branch_groups": [{"branches": 24, "range_cm-1": [0, 102], "kinetic_energy_percent": {"Ba": 96}}, {"branches": 12, "range_cm-1": [147, 227], "kinetic_energy_percent": {"Si": 92}}], "zero_point_energy_meV_per_atom": 19.0, "vibrational_free_energy_meV_per_atom": {"50 K": 17, "100 K": 8, "200 K": -24, "298 K": -67, "600 K": -245, "1000 K": -541}, "vibrational_entropy_J_per_K_mol_atoms": {"50 K": 10.4, "100 K": 22.4, "200 K": 37.8, "298 K": 47.4, "600 K": 64.6, "1000 K": 77.2}, "isochoric_heat_capacity_J_per_K_mol_atoms": {"50 K": 13.9, "100 K": 20.3, "200 K": 23.6, "298 K": 24.3, "600 K": 24.8, "1000 K": 24.9}, "isochoric_specific_heat_at_298_K_J_per_g_K": 0.241, "mean_on_site_force_constant_N_per_m": {"Ba": 45, "Si": 50}, "rms_displacement_along_one_axis_at_298_K_Å": {"Ba": 0.145, "Si": 0.138}, "rms_displacement_along_one_axis_at_0_K_Å": {"Ba": 0.047, "Si": 0.064}, "rms_displacement_by_axis_at_298_K_Å": {"Ba": {"a": 0.146, "b": 0.149, "c": 0.14}, "Si": {"a": 0.14, "b": 0.138, "c": 0.136}}}, "structure": {"cell": {"a": 8.465, "b": 5.411, "c": 10.121}, "sites": [["Ba", "4c", 0.0189, 0.25, 0.1715], ["Ba", "4c", 0.1464, 0.25, 0.5835], ["Si", "4c", 0.2492, 0.25, 0.9003]], "relaxed_in": "r²SCAN", "starting_structure": "a calculated one from the Materials Project"}, "ground_state": {"method": "r²SCAN", "program": "dft", "energy_above_hull_meV_per_atom": 0, "magnetic_order": "none"}, "notes_on_the_results": {"notes": ["With so small a gap the electrons are smeared by 0.15 eV, as a metal's are, which can put some of them across it.", "The band gap in r²SCAN is too small for Born charges, so the LO–TO splitting is left out near Γ, and the top of each band of modes may be too low. So may the highest frequency, and any gap between the bands may be too wide or not be real.", "The zone's boundary is listed only where a wave doubles the cell. The softest mode there has 93% of its kinetic energy on Ba, and moves the atoms mostly along b. Ba moves furthest.", "The remaining notes are on the crystal's structure and ground state.", "In r²SCAN, a gap as narrow as this crystal's is often half the real one, or less."]}, "run_times": {"this_property": ["r²SCAN single point, 58 runs: from 12 s (12 atoms, 256 k-points) to 3.2 min (24 atoms, 360 k-points) on 16 vCPUs (AMD EPYC), summing to 71 min.", "phonopy, phonon spectrum and thermal properties from given force constants (12 atoms): 1 s on 4 vCPUs (AMD EPYC).", "phonopy, phonon density of states from given force constants (12 atoms): 2 s on 4 vCPUs (AMD EPYC).", "phonopy, phonon dispersion from given force constants (12 atoms): 1 s on 4 vCPUs (AMD EPYC).", "Together these used 19 vCPU-hours."]}}